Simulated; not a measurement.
{"formula": "PtSeS", "space_group": "P3m1", "property": "piezoelectric response", "method": {"name": "r²SCAN+rVV10, from the Berry phases and stresses of strained cells, the Born charges and the vibrations at Γ, at 0 K, with the response to a field in r²SCAN", "program": "dft", "known_error": "In our tests of r²SCAN on three crystals like wurtzite, d₃₃ was 2 to 20% from the measured one, and a soft crystal's coefficients, or those whose electrons' and atoms' parts largely cancel, can be much further off."}, "notes": ["The coefficients are the independent ones of one domain, in Voigt's notation, with x along a and y in the plane of a and b. e is for a held strain, and d for a free crystal. Both change sign in the inverted crystal.", "The values leave out spin–orbit coupling."], "caution": "The crystal's structure or ground state is in some doubt; see the notes after the results.", "structure": {"cell": {"a": 3.641, "c": 5.179}, "sites": [["Pt", "1a", 0, 0, 0], ["Se", "1b", "1/3", "2/3", 0.256], ["S", "1c", "2/3", "1/3", 0.7678]], "relaxed_in": "r²SCAN+rVV10", "starting_structure": "a calculated one from the Materials Project"}, "values": {"largest_longitudinal_e_C_per_m2": 0.48, "largest_longitudinal_d_pC_per_N": 24.4, "largest_shear_d_pC_per_N": 20.2, "size_of_hydrostatic_d_pC_per_N": 19.8, "largest_longitudinal_g_mV_m_per_N": 184, "largest_thickness_coupling_k2_percent": 6.9, "largest_shear_thickness_coupling_k2_percent": 5.6, "largest_clamped_film_e31f_C_per_m2": 0.43, "largest_harvesting_figure_GPa": 1.4, "e_C_per_m2": {"e15": -0.24, "e22": 0.06, "e31": -0.13, "e33": -0.48}, "d_pC_per_N": {"d15": -11.2, "d22": 1.9, "d31": 2.3, "d33": -24.4}, "elastic_constants_GPa": {"C11": 195, "C12": 60.2, "C13": 29.5, "C33": 25.1, "C44": 26.8, "C14": -17.0}}, "ground_state": {"method": "r²SCAN+rVV10", "program": "dft", "energy_above_hull_meV_per_atom": 11, "magnetic_order": "none"}, "notes_on_the_results": {"notes": ["The longitudinal e is largest in size along c, at −0.48 C/m². Of that, −0.20 comes from the electrons with the atoms held, and −0.28 from the atoms' shifts, to which the vibration at 230 cm⁻¹ (74% Se and 24% Pt, by kinetic energy) gives −0.18.", "A plate's most nearly longitudinal thickness vibration has a coupling k² of up to 6.9%, with the plate's normal along c. Along it, the static permittivity with the cell held is 13.8, and the stiffness against stretching is 25 GPa. A shear thickness vibration's k² is up to 5.6%, with the normal along (x, y, z) = (0.00, 0.33, 0.95). Its motion is along (x, y, z) = (0.00, −0.45, 0.89), with an e of 0.35 C/m² in size and a stiffness at zero field of 15.9 GPa. The static permittivity along that normal is 14.8.", "In a film that its substrate holds in the plane, the transverse coefficient e₃₁,f, which is the charge on its faces for a stretch in the plane, is up to 0.43 C/m² in size, with the film's normal along (x, y, z) = (0.02, 0.00, 1.00). With that normal, e₃₁,f is +0.43 C/m² for a stretch along (x, y, z) = (0.57, 0.82, −0.01), against +0.42 for one across that. Of the +0.43, +0.31 comes from the electrons with the atoms held, and +0.12 from the atoms' shifts, to which the vibration at 230 cm⁻¹ (74% Se and 24% Pt, by kinetic energy) gives +0.08. The harvesting figure e₃₁,f²/ε is up to 1.4 GPa, with the normal along (x, y, z) = (0.00, 0.03, 1.00), where the film's relative permittivity is 14.8.", "In size, the largest longitudinal d is 24.4 pC/N, along c. The largest voltage coefficient g of a plate with electrodes on its faces, which is d over the free crystal's permittivity, both along its normal, is 184 mV m/N, along c. The largest shear coefficient of any cut is 20.2 pC/N in size, with the field along (x, y, z) = (0.00, 0.69, 0.73), and the shear in a plane that contains the field. The hydrostatic coefficient, which is the polarisation that an equal pressure on all sides gives, is 19.8 pC/N in size. For a field along the polar axis, in whichever sense gives the larger result, the least of the three principal strain coefficients is −2.3 pC/N.", "The remaining notes are on the crystal's structure and ground state.", "In r²SCAN+rVV10, a gap as narrow as this crystal's is often half the real one, or less."]}, "run_times": {"this_property": ["r²SCAN+rVV10 finite-difference Γ-point phonons with their ground state (3 atoms, 700 k-points): 20 s on 16 vCPUs (AMD EPYC).", "r²SCAN DFPT permittivity and Born charges with their ground state (3 atoms, 700 k-points, further k-points of its own for the field's response): 63 s on 4 vCPUs (AMD EPYC).", "r²SCAN+rVV10 single point with Berry-phase polarisation, 5 runs (3 atoms, 1,521 k-points): 10 to 26 s each on 4 vCPUs (AMD EPYC), summing to 1.8 min.", "Together these used 17 vCPU-minutes."]}}